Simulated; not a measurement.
{"formula": "ZnMnSnO4", "space_group": "P4_122", "property": "relaxed structure and formation energy", "method": {"name": "r²SCAN+U (U = 1.7 eV on Mn)", "program": "dft", "known_error": "On oxides and halides with a U in our tests, it missed measured formation enthalpies by 0.03 eV per atom and volumes by 1% on average. Its competing phases and elements may have used any of our builds. Put on one zero, their energies agreed within 0.13 meV per atom in nine of ten, but about one magnetic run in fifty ended in another state."}, "notes": ["A learned potential took the relaxation's first steps, and DFT finished it. No distortion of lower symmetry was looked for, except any that an order of spins or orbitals brings, so the crystal may be unstable against one.", "The values with spin–orbit coupling rest on a further run, with no atom moved and the spins started along c. All the others leave it out.", "The hull is built from a list of measured and predicted phases of these elements, in the same method. Most of those were relaxed by a learned potential and then loosely by DFT, which in a few left the potential's cell as it was.", "The energies of the metals with a U, and of O₂, F₂ and Cl₂, each have a shift that is fitted to measured formation enthalpies.", "A label such as O1 counts that element's sites, in the structure's order.", "The formation energy is relative to hcp Zn, Mn's fitted energy, grey Sn and O₂'s fitted energy.", "Its gap is called direct or indirect in the zone of the magnetic cell, which is twice as large as the crystal's primitive cell and folds its bands.", "In our tests on oxides of divalent Mn or Ni, the gap in r²SCAN with a U was mostly too narrow, by up to 1.8 eV.", "r²SCAN+U can choose the wrong magnetic order, or give one to a crystal that really has none."], "caution": "Some of these results are doubtful; see the notes after them.", "structure": {"cell": {"a": 6.194, "c": 8.749}, "sites": [["Zn", "4a", 0, 0.2484, 0], ["Mn", "4b", 0.5, 0.248, 0], ["Sn", "4c", 0.2461, 0.2461, 0.375], ["O", "8d", 0.011, 0.2442, 0.7595], ["O", "8d", 0.2447, 0.4892, 0.9986]], "relaxed_in": "r²SCAN+U (U = 1.7 eV on Mn)", "before_relaxation": {"source": "a calculated one from the Open Quantum Materials Database", "space_group": "P4_122", "cell": {"a": 6.197, "c": 8.731}, "sites": [["Zn", "4a", 0, 0.2488, 0], ["Mn", "4b", 0.5, 0.248, 0], ["Sn", "4c", 0.2469, 0.2469, 0.375], ["O", "8d", 0.0128, 0.2454, 0.7589], ["O", "8d", 0.246, 0.4868, 0.9984]]}}, "values": {"formation_energy_eV_per_atom": -1.808, "energy_above_hull_meV_per_atom": 98, "band_gap_eV": 0.26, "gap_is_direct": true, "least_direct_gap_eV": 0.26, "density_g_per_cm3": 6.0, "volume_Å3_per_atom": 11.99, "magnetic_order": "antiferromagnetic", "kind_of_order_is_decided_in_this_method": true, "net_moment_μB_per_formula_unit": 0.0, "formation_energy_with_spin_orbit_eV_per_atom": -1.805, "band_gap_with_spin_orbit_eV": 0.27, "dimensions_of_bonding": 3, "is_polar": false, "nearest_neighbours_Å": {"Sn–O": 1.98, "Zn–O": 2.11, "Mn–O": 2.16}, "neighbours": {"Zn": "6 O (4 at 2.11 and 2 at 2.13 Å) [ZnO₆ octahedron, angles 86 to 93°]", "Mn": "6 O (2 at 2.16 and 4 at 2.18 Å) [MnO₆ octahedron, angles 86 to 94°]", "Sn": "4 O at 1.98 Å [SnO₄ tetrahedron]", "O1": "1 Sn at 1.98 Å, 2 Zn at 2.11 Å and 1 Mn at 2.16 Å", "O2": "1 Sn at 1.98 Å, 1 Zn at 2.13 Å and 2 Mn at 2.18 Å"}, "shortest_distances_of_other_pairs_Å": {"Zn–Zn": 3.09, "Zn–Mn": 3.09, "Mn–Mn": 3.11, "Zn–Sn": 3.59, "Mn–Sn": 3.61, "Sn–Sn": 3.75}, "lowest_mixture_of_other_formulas": [{"formula": "Mn2SnO4", "space_group": "Imma", "share_of_atoms": 0.5, "formation_energy_eV_per_atom": -1.989, "structure_is_from": "the Materials Project"}, {"formula": "ZnO", "space_group": "P6_3mc", "share_of_atoms": 0.286, "formation_energy_eV_per_atom": -1.71, "structure_is_from": "the Materials Project"}, {"formula": "SnO2", "space_group": "P4_2/mnm", "share_of_atoms": 0.214, "formation_energy_eV_per_atom": -1.968, "structure_is_from": "the Materials Project"}], "energy_above_that_mixture_meV_per_atom": 96}, "notes_on_the_results": {"notes": ["Through its 6 O, Zn shares edges with 2 Zn and 4 Mn, and corners with 6 Sn. Through its 6 O, Mn shares edges with 4 Zn and 2 Mn, and corners with 6 Sn. Through its 4 O, Sn shares corners with 6 Zn and 6 Mn.", "The crystal lies 98 meV per atom above another structure of this formula, one from OQMD in space group P4_122 too but with its atoms arranged differently. That structure has a formation energy of −1.907 eV per atom and 12.1 Å³ per atom, and is listed with 28 atoms in its primitive cell. On its own mesh of k-points, that structure's gap is 1.7 eV in r²SCAN+U (a full calculation may find another magnetic order, and a gap that differs by about 1 eV).", "Occupations of the d shells' natural orbitals, out of 1 for each spin, with U = 1.7 eV on Mn: Mn, majority 1.00 × 2, 0.99, 0.98 × 2 and minority 0.10 × 2, 0.03 × 3.", "The electrons with a U may settle in several states, and this is the lowest that a search found in this cell.", "Spin–orbit coupling changes the gap by at most a third, and on average narrows the direct gaps by under a third of the least one, so the bands are taken not to be inverted by it. Its band edges weren't searched for again with spin–orbit coupling, so its gap with that may be too wide."]}, "run_times": {"relaxation_and_ground_state": ["The learned potential PET-OMat, first guess at the structure, which DFT may not use (28 atoms): 9 s on 4 vCPUs (Intel Xeon).", "r²SCAN+U single point, 3 runs (28 atoms, spin-polarised): from 22 s (64 k-points, light settings) to 23 s (36 k-points) on 4 vCPUs (AMD EPYC), summing to 68 s.", "r²SCAN+U single point, 10 runs (spin-polarised): from 10 s (28 atoms, 64 k-points, light settings) to 70 s (56 atoms, 128 k-points) on 16 vCPUs, summing to 3.9 min.", "r²SCAN+U search for the lowest filling of the orbitals, 2 runs (spin-polarised, light settings): 29 s (56 atoms, 4 k-points) and 52 s (28 atoms, 8 k-points) on 4 vCPUs (AMD EPYC).", "r²SCAN+U relaxation (28 atoms, 108 k-points, spin-polarised, 5 steps): 29 s on 16 vCPUs (AMD EPYC).", "r²SCAN+U single point with band energies, 3 runs (56 atoms, spin-polarised): from 21 s (3×3×3 k-mesh, bands at 10 k-points) to 82 s (128 k-points, bands at 6 k-points) on 16 vCPUs, summing to 3.1 min.", "r²SCAN+U+SOC single point with band energies, 2 runs (56 atoms, 3×3×3 k-mesh, bands at 10 k-points): 80 s to 3.0 min each on 16 vCPUs.", "Together these used 3.3 vCPU-hours."]}}